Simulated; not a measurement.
{"formula": "TiRu4Ga3", "space_group": "I4/mmm", "property": "orbital make-up of the electronic states", "method": {"name": "r²SCAN, with Löwdin's projections of the states", "program": "our DFT code", "known_error": "In our tests on 61 crystals, our DFT code and VASP agreed within 0.05 eV on a centre and 1 point on a share nine times in ten, but another choice of orbitals often changes a share by 10 to 60% of itself, and typically moves a centre by 0.1 eV, or by 0.3 for an early metal's d and 0.7 for a metal's p."}, "notes": ["Our DFT code projects the states on free atoms' orbitals, made orthogonal by Löwdin's method, and our own script averages over energy, so counts and shares are approximate.", "A shell's centre is the mean energy of the middle 80% of its filled states, over all its element's atoms, and its marks are the means around their 10% and 90% points. Its count includes its share of the bonds, so a formally empty shell has one too.", "Energies are from the Fermi level, and states are counted down to −12 eV, or −17 for Ti 3d, Ga 4s and Ga 4p. A shell may have gaps between its marks, so its centre is a mean and needn't be a level. Weight in a distant band can pull a mark far out, and the centre too.", "Densities of states are of both spins, and are converged to about 5%, except beside narrow peaks and in dips. Those at the Fermi level are averaged over about 0.1 eV, so beside a steep edge they take in its tail.", "The rest of the states lies in shells that aren't named, such as most elements' outer s, or in no orbital, as between the atoms. Most metals' empty p shells aren't projected on, so their neighbours' counts and shares take in part of that weight."], "structure": {"cell": {"a": 4.271, "c": 11.99}, "sites": [["Ti", "2a", 0, 0, 0], ["Ru", "8g", 0, 0.5, 0.1283], ["Ga", "2b", 0, 0, 0.5], ["Ga", "4e", 0, 0, 0.249]], "relaxed_in": "r²SCAN", "starting_structure": "a calculated one from the Alexandria database"}, "values": {"filled_shells": {"Ti 3d": {"electrons_per_atom": 2.7, "centre_eV": -2.29, "lower_mark_eV": -4.7, "upper_mark_eV": -0.8}, "Ru 4d": {"electrons_per_atom": 7.4, "centre_eV": -2.18, "lower_mark_eV": -4.7, "upper_mark_eV": -0.5}, "Ga 4s": {"electrons_per_atom": 1.0, "centre_eV": -7.39, "lower_mark_eV": -9.3, "upper_mark_eV": -3.9}, "Ga 4p": {"electrons_per_atom": 2.1, "centre_eV": -3.67, "lower_mark_eV": -7.2, "upper_mark_eV": -1.1}}, "states_at_the_fermi_level_per_eV_per_atom": 0.81, "mean_states_per_eV_per_atom_in_ranges_from_the_fermi_level": {"−1.5 to 0 eV": 1.11, "−0.3 to 0 eV": 0.7, "0 to 0.3 eV": 0.55, "0 to 1.5 eV": 0.24}, "shares_at_the_fermi_level_percent": {"Ru 4d": 83, "Ga 4p": 7, "Ti 3d": 4, "Ga 4s": 1, "the rest": 5}, "states_at_the_fermi_level_per_eV_per_atom_of_its_element": {"Ti 3d": 0.23, "Ru 4d": 1.34, "Ga 4s": 0.031, "Ga 4p": 0.15}}, "ground_state": {"method": "r²SCAN", "program": "our DFT code", "energy_above_hull_meV_per_atom": 0, "magnetic_order": "none"}, "notes_on_the_results": {"notes": ["Within 1.5 eV of the Fermi level the density of states, per eV and atom and averaged over about 0.1 eV, is highest (1.37) at −0.95 eV. Within 1.5 eV of the Fermi level it is lowest (0.097) at +1.30 eV."]}, "run_times": {"this_property": ["Our DFT code, r²SCAN single point with density of states (8 atoms, 9×9×9 k-mesh, 16×16×16 k-mesh for the density of states): 16 s on 16 vCPUs (AMD EPYC)."]}}